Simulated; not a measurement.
{"material": "amorphous SiO₂/largely crystalline HfO₂ with an oxide layer of 50% Mg and 50% Po, at 10.9×10¹⁴ cations/cm²", "family": "thinner and thicker dipole layers between amorphous silica and largely crystalline hafnia", "design": {"dopant": "Mg", "codopant": "Po", "share": 50, "cations": 12}, "added_cations_1e14_per_cm2": {"Mg": 5.44, "Po": 5.44}, "method": "Learned potentials made this structure. NEP89 quenched the two films, and PET-MAD relaxed them, and then, with every mass set to 25 u, melted the middle of the stack at 5000 K, held it at 3200 K for 4.5 ps, cooled it to 1400 K in 9 ps and then to 100 K, and relaxed it. r²SCAN at 500 eV (PAW, Γ point, dipole correction) then relaxed it for up to 12 steps, towards 0.12 eV/Å. Atoms tagged 0 stayed where the potentials put them, and those tagged 2 moved as one body. The undoped stacks' and crystalline oxides' values were calculated beforehand in the DFT code, with the same PAW files. A threshold shift is the vacuum step of a blank, which is the same stack with a layer of HfO₂, less this stack's. The blank's layer has as many cations as this one. What HSE06 adds to the blank is taken from a blank with eight. No cell was tested for whether bonds still join the silica to the hafnia.", "check_against_measurements": "At this dose the method failed its check. With La, Al and Y, mean shifts from the blank were 0.37 V off, where predicting no shift gives 0.29, though the three came out in the measured order. From the stack with no layer, which wasn't the check's zero, they were 0.20 V off. The measured values were interpolated or scaled from other doses, and the other elements and quantities are unchecked at this one. Measured with Mg alone, in other stacks: −0.2 V (Ritzenthaler et al., ICICDT 2015) and −0.5 V (Sato et al., VLSI Symposium 2008), both at unknown doses. No measured shift was compared for Po.", "limits": "There is no silicon channel, gate metal or fixed charge, and the layer was put at the interface by hand. The potentials have no explicit long-range electrostatics. PET-MAD's energies favour large dipoles more than r²SCAN's do, so it probably exaggerates differences between layers. The slab's free faces can set its gap. The melt's height is fixed by an assumed volume for each oxide, which the added thickness mostly repeats.", "note": "This is one small glass. Its step scatters from glass to glass by 0.6 to 1.2 V, depending on the layer, so only the mean of many is a prediction. A state's shares are as the DFT code divides it among the atoms, and another division would give other shares.", "zero_of_the_shifts": "The blank only adds HfO₂ to HfO₂, which should shift nothing, yet its vacuum step lies 0.41 ± 0.05 V from that of the stack with no layer, for an unknown cause. So the zero of these shifts is unsure by about that much, and those from the blank were mostly more negative than the measured ones.", "threshold_shift_of_all_cells_V": {"mean": -0.661, "standard_error": 0.072, "cells": 127, "mean_from_the_stack_with_no_layer": -0.252}, "r2SCAN": {"vacuum_step_hafnia_less_silica_eV": -0.252, "slab_gap_eV": 2.267, "highest_filled_state_shares": {"O": 0.94, "Si": 0.0, "Hf": 0.05, "Po": 0.0, "Mg": 0.01}, "lowest_empty_state_shares": {"O": 0.47, "Si": 0.01, "Hf": 0.01, "Po": 0.5, "Mg": 0.01}, "threshold_shift_V": -0.86, "largest_force_left_eV_per_angstrom": 0.497, "dopants": {"Mg": {"effective_coordination_number": 4.41, "oxygen_bond_angstrom": 2.037, "share_of_its_oxygens_on_Si": 0.42, "share_of_its_oxygens_on_Hf": 0.5}, "Po": {"effective_coordination_number": 3.62, "oxygen_bond_angstrom": 2.086, "share_of_its_oxygens_on_Si": 0.41, "share_of_its_oxygens_on_Hf": 0.24}}, "Si_O_Si_bridges": 40, "oxygens_on_one_Si": 16, "O_O_bonds": 0}, "structure_from_the_learned_potentials": {"cell_angstrom": [10.5, 10.5, 30.0], "elements": "O O O Si O Si Si Si O O O O O O Si O Si Si O O O O O O Si O Si O O Si Si Si O Si O O O Si Si O O O O O O O O Si O O O Si O Si O O O O O O Si O Si O Si O Si O Si O Si O O O O O O O Hf O O O O O O Hf Hf Hf O Hf O Hf O O Hf O O O O O O O O O O Hf O O Hf O O O O Hf O Hf Hf O O O O Hf O Hf O O Hf O O O Hf Hf O O Hf Hf Hf Hf O Hf Hf O O Hf O Po O O Po O O O Mg O O O Mg Po Po Mg Po Mg O Mg O O O Mg O Po O O O O", "tags": "101000111111111001111000110001010101111100111011101011100000001001110000112112112122122211111222121211211222112211112222212112211111212222212221111111111111111111111111111111", "positions_angstrom": [[5.305, 7.886, 11.518], [4.009, 0.845, 5.741], [3.248, 1.37, 13.376], [4.506, 9.771, 5.856], [3.148, 3.468, 6.208], [2.521, 4.906, 6.805], [3.396, 4.884, 9.758], [9.274, 2.937, 9.159], [5.451, 10.421, 12.478], [10.181, 4.308, 11.749], [3.792, 7.084, 14.59], [8.107, 5.055, 13.276], [7.274, 3.755, 16.762], [6.827, 1.06, 16.458], [7.407, 1.92, 11.172], [4.399, 2.02, 8.101], [7.486, 9.611, 6.047], [4.609, 2.162, 9.722], [2.095, 10.108, 11.75], [3.483, 1.354, 10.555], [4.164, 1.001, 17.464], [7.993, 0.663, 5.906], [10.472, 0.589, 6.29], [8.596, 8.468, 5.633], [5.965, 9.337, 11.476], [6.735, 5.85, 10.604], [9.773, 7.464, 6.189], [3.448, 8.718, 5.145], [9.188, 4.302, 8.318], [2.617, 1.133, 11.906], [3.411, 1.947, 6.803], [9.896, 5.581, 16.226], [0.634, 7.739, 5.299], [0.881, 3.495, 10.994], [2.069, 1.305, 7.462], [0.99, 8.164, 10.126], [4.554, 9.43, 15.59], [8.798, 9.606, 11.213], [4.439, 7.828, 15.872], [8.182, 3.148, 10.339], [2.666, 6.396, 6.097], [0.243, 10.16, 8.686], [7.434, 2.431, 12.692], [4.445, 3.715, 10.067], [1.423, 2.281, 11.933], [9.349, 5.873, 6.116], [5.949, 9.742, 9.867], [1.184, 8.781, 11.635], [1.959, 4.518, 10.394], [8.902, 1.745, 8.184], [6.067, 1.786, 10.305], [9.834, 4.478, 6.83], [3.993, 6.184, 10.425], [8.712, 2.977, 17.039], [0.248, 2.708, 9.719], [1.863, 9.152, 6.985], [10.144, 7.732, 7.766], [6.03, 9.548, 5.274], [9.42, 3.087, 6.024], [0.948, 4.583, 6.979], [9.185, 1.55, 6.584], [3.348, 5.159, 8.162], [5.5, 6.777, 10.323], [7.209, 9.273, 7.61], [2.166, 7.961, 5.87], [7.551, 8.951, 12.002], [10.354, 8.642, 9.072], [8.148, 6.335, 18.743], [1.078, 0.036, 7.346], [4.611, 9.432, 7.454], [5.838, 8.989, 8.408], [5.655, 7.423, 8.797], [7.562, 9.223, 14.908], [10.183, 9.415, 12.044], [1.585, 4.319, 24.803], [8.36, 6.245, 16.001], [8.171, 9.253, 18.97], [4.024, 0.81, 24.853], [5.476, 2.462, 17.03], [5.728, 4.34, 21.143], [1.62, 2.572, 22.846], [8.183, 4.257, 20.452], [1.584, 0.819, 24.799], [6.837, 7.814, 24.804], [0.283, 9.507, 19.264], [5.462, 4.313, 23.33], [0.213, 4.316, 23.327], [8.13, 6.062, 24.427], [3.171, 6.007, 19.18], [7.189, 2.487, 20.674], [5.706, 0.795, 21.18], [1.751, 6.029, 20.779], [4.578, 2.69, 15.225], [4.027, 4.312, 24.854], [5.461, 0.811, 23.331], [9.274, 0.815, 24.855], [3.071, 9.616, 19.071], [1.622, 9.564, 22.845], [9.682, 4.354, 17.317], [9.277, 4.314, 24.853], [0.47, 6.686, 16.587], [0.406, 7.798, 21.205], [9.593, 2.567, 23.037], [8.626, 2.174, 18.407], [5.702, 6.211, 19.183], [8.128, 9.562, 24.429], [9.598, 9.567, 23.04], [4.345, 2.562, 23.04], [7.056, 9.561, 20.683], [2.954, 4.375, 21.069], [6.872, 6.064, 22.844], [9.596, 6.064, 23.034], [2.915, 7.853, 20.924], [4.376, 4.343, 19.607], [5.669, 7.823, 21.14], [7.142, 6.053, 20.672], [8.127, 2.564, 24.43], [4.346, 9.561, 23.037], [6.873, 9.558, 22.846], [6.836, 4.316, 24.8], [1.586, 7.813, 24.797], [4.331, 0.816, 19.547], [1.623, 6.061, 22.841], [9.682, 7.819, 19.501], [5.895, 7.116, 16.213], [4.347, 6.062, 23.037], [0.211, 0.818, 23.33], [5.021, 4.42, 17.574], [0.532, 2.57, 19.276], [3.335, 2.66, 19.307], [1.686, 9.629, 20.717], [1.788, 2.586, 20.738], [9.278, 7.812, 24.85], [8.216, 0.797, 20.699], [0.214, 7.813, 23.325], [5.465, 7.811, 23.33], [2.878, 6.061, 24.426], [2.876, 2.563, 24.429], [4.027, 7.811, 24.854], [6.694, 5.668, 17.415], [2.878, 9.56, 24.428], [6.87, 2.562, 22.847], [6.834, 0.813, 24.8], [4.278, 7.883, 19.502], [1.443, 9.96, 15.796], [10.128, 10.031, 15.031], [1.744, 7.606, 12.542], [9.245, 2.319, 15.648], [2.64, 3.166, 14.887], [3.518, 7.752, 17.239], [5.855, 2.419, 19.14], [8.947, 8.742, 9.857], [4.741, 0.343, 14.168], [10.34, 4.882, 14.809], [8.266, 7.756, 20.974], [0.452, 4.381, 21.23], [2.076, 6.196, 17.57], [9.225, 3.405, 13.65], [7.929, 7.327, 14.183], [9.954, 4.247, 19.444], [7.194, 9.66, 17.021], [3.021, 9.884, 17.029], [8.429, 0.659, 10.964], [9.851, 0.904, 19.463], [0.467, 0.793, 21.246], [9.854, 7.964, 14.356], [2.512, 4.921, 16.023], [8.178, 4.954, 11.264], [2.589, 4.582, 13.386], [1.89, 6.37, 14.272], [0.469, 6.16, 19.186], [9.266, 9.906, 16.845], [2.933, 0.792, 20.97], [5.595, 9.564, 19.197]]}, "structure_after_r2SCAN": {"cell_angstrom": [10.5, 10.5, 30.0], "elements": "O O O Si O Si Si Si O O O O O O Si O Si Si O O O O O O Si O Si O O Si Si Si O Si O O O Si Si O O O O O O O O Si O O O Si O Si O O O O O O Si O Si O Si O Si O Si O Si O O O O O O O Hf O O O O O O Hf Hf Hf O Hf O Hf O O Hf O O O O O O O O O O Hf O O Hf O O O O Hf O Hf Hf O O O O Hf O Hf O O Hf O O O Hf Hf O O Hf Hf Hf Hf O Hf Hf O O Hf O Po O O Po O O O Mg O O O Mg Po Po Mg Po Mg O Mg O O O Mg O Po O O O O", "tags": "101000111111111001111000110001010101111100111011101011100000001001110000112112112122122211111222121211211222112211112222212112211111212222212221111111111111111111111111111111", "positions_angstrom": [[5.29, 7.898, 11.545], [4.009, 0.845, 5.741], [3.226, 1.377, 13.454], [4.506, 9.771, 5.856], [3.148, 3.468, 6.208], [2.521, 4.906, 6.805], [3.422, 4.894, 9.752], [9.28, 2.931, 9.164], [5.324, 10.453, 12.448], [10.194, 4.414, 11.671], [3.346, 7.062, 14.594], [7.88, 4.95, 13.072], [6.779, 3.79, 16.691], [6.042, 0.958, 15.911], [7.366, 1.899, 11.097], [4.399, 2.02, 8.101], [7.486, 9.611, 6.047], [4.585, 2.19, 9.714], [2.052, 10.179, 11.725], [3.463, 1.454, 10.608], [3.534, 1.193, 17.277], [7.993, 0.663, 5.906], [10.472, 0.589, 6.29], [8.596, 8.468, 5.633], [5.889, 9.381, 11.469], [6.778, 5.943, 10.624], [9.773, 7.464, 6.189], [3.448, 8.718, 5.145], [9.188, 4.302, 8.318], [2.611, 1.183, 11.969], [3.411, 1.947, 6.803], [9.408, 5.569, 16.075], [0.634, 7.739, 5.299], [0.88, 3.535, 11.003], [2.069, 1.305, 7.462], [0.961, 8.19, 10.147], [4.146, 9.432, 15.578], [8.74, 9.628, 11.163], [3.965, 7.845, 15.854], [8.181, 3.158, 10.351], [2.666, 6.396, 6.097], [0.243, 10.16, 8.686], [7.322, 2.254, 12.653], [4.509, 3.754, 10.037], [1.398, 2.33, 11.982], [9.349, 5.873, 6.116], [5.897, 9.746, 9.858], [1.118, 8.872, 11.635], [1.999, 4.49, 10.372], [8.902, 1.745, 8.184], [6.055, 1.767, 10.21], [9.834, 4.478, 6.83], [4.005, 6.196, 10.431], [8.223, 2.996, 16.819], [0.242, 2.7, 9.748], [1.863, 9.152, 6.985], [10.144, 7.732, 7.766], [6.03, 9.548, 5.274], [9.42, 3.087, 6.024], [0.948, 4.583, 6.979], [9.185, 1.55, 6.584], [3.348, 5.159, 8.162], [5.503, 6.804, 10.329], [7.209, 9.273, 7.61], [2.166, 7.961, 5.87], [7.483, 9.034, 11.986], [10.339, 8.646, 9.071], [7.58, 6.482, 18.647], [1.078, 0.036, 7.346], [4.611, 9.432, 7.454], [5.838, 8.989, 8.408], [5.655, 7.423, 8.797], [6.926, 9.048, 14.783], [10.118, 9.515, 12.016], [0.842, 4.494, 24.718], [7.859, 6.183, 15.826], [7.542, 9.482, 18.869], [3.281, 0.985, 24.768], [5.039, 2.527, 16.961], [5.027, 4.49, 21.059], [0.877, 2.747, 22.761], [7.444, 4.363, 20.234], [0.841, 0.994, 24.714], [6.094, 7.988, 24.719], [-0.348, 9.672, 19.152], [4.719, 4.488, 23.245], [-0.53, 4.491, 23.243], [7.387, 6.237, 24.343], [2.533, 6.161, 19.116], [6.433, 2.645, 20.687], [4.974, 0.937, 21.092], [1.065, 6.203, 20.708], [4.299, 3.156, 15.186], [3.284, 4.487, 24.769], [4.718, 0.986, 23.246], [8.532, 0.99, 24.77], [2.431, 9.767, 18.936], [0.879, 9.739, 22.76], [9.174, 4.357, 17.191], [8.534, 4.489, 24.768], [-0.053, 6.723, 16.414], [-0.305, 7.967, 21.108], [8.85, 2.742, 22.953], [8.077, 1.857, 17.905], [5.096, 6.376, 19.09], [7.385, 9.737, 24.344], [8.855, 9.742, 22.955], [3.602, 2.737, 22.955], [6.375, 9.746, 20.586], [2.244, 4.534, 20.981], [6.129, 6.239, 22.759], [8.853, 6.239, 22.949], [2.225, 8.028, 20.816], [3.694, 4.511, 19.528], [4.975, 7.99, 21.042], [6.461, 6.23, 20.609], [7.384, 2.739, 24.345], [3.604, 9.736, 22.952], [6.13, 9.733, 22.762], [6.093, 4.491, 24.715], [0.843, 7.988, 24.712], [3.645, 0.967, 19.42], [0.88, 6.236, 22.756], [9.028, 8.004, 19.401], [5.412, 7.127, 16.19], [3.604, 6.237, 22.952], [-0.532, 0.992, 23.245], [4.534, 4.478, 17.582], [-0.224, 2.777, 19.226], [2.677, 2.817, 19.227], [1.006, 9.797, 20.63], [1.077, 2.745, 20.655], [8.535, 7.987, 24.765], [7.508, 1.009, 20.6], [-0.53, 7.988, 23.24], [4.722, 7.986, 23.245], [2.134, 6.236, 24.341], [2.134, 2.738, 24.344], [3.284, 7.986, 24.769], [6.18, 5.703, 17.382], [2.135, 9.735, 24.343], [6.127, 2.737, 22.762], [6.09, 0.988, 24.715], [3.626, 8.038, 19.419], [0.952, 9.685, 15.613], [9.653, 9.834, 14.882], [1.556, 7.728, 12.627], [8.681, 2.419, 15.367], [2.372, 3.248, 14.864], [3.007, 7.819, 17.187], [5.271, 2.42, 19.032], [8.921, 8.714, 9.846], [4.824, 0.364, 14.256], [9.984, 4.829, 14.739], [7.555, 7.936, 20.856], [-0.274, 4.594, 21.14], [1.505, 6.319, 17.477], [9.009, 3.347, 13.5], [7.403, 7.244, 14.028], [9.295, 4.505, 19.366], [6.637, 9.694, 16.873], [2.527, 9.958, 16.872], [8.394, 0.664, 10.832], [9.162, 1.036, 19.373], [-0.236, 0.956, 21.146], [9.32, 7.857, 14.111], [2.037, 4.979, 16.0], [8.31, 5.06, 11.113], [2.328, 4.626, 13.35], [1.493, 6.338, 14.218], [-0.167, 6.35, 19.065], [8.723, 9.641, 16.649], [2.237, 0.948, 20.841], [4.961, 9.713, 19.057]]}, "run_times": ["melt and quench of 2 cells with the learned potential PET-MAD, 64 runs (174 atoms): 2,159 to 5,844 s each on 4 vCPUs (AMD EPYC, Intel Xeon).", "r²SCAN relaxation, 128 runs (174 atoms): 508 to 2,954 s each on 16 vCPUs (AMD EPYC, Intel Xeon).", "HSE06 single point, 4 runs (174 atoms): 959 to 1,443 s each on 16 vCPUs (AMD EPYC)."]}